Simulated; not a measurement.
{"formula": "Zr2ZnGe", "space_group": "P2_1/m", "property": "plasma frequency and Fermi velocity", "method": {"name": "r²SCAN", "program": "The DFT code and BoltzTraP2 26.3.1", "known_error": "In our tests on 28 metals, its plasma frequencies missed the measured ones by 13% in the median and were mostly too high, most of all in the magnets Fe and FeSn, at 1.7 and 2.6 times the measured."}, "notes": ["BoltzTraP2 interpolated the bands from 380 irreducible k-points. The sums over the Fermi surface are at 300 K, without spin–orbit coupling. The plasma frequency is Drude's, unscreened. All electrons are taken to have one mean free path λ, which isn't calculated. Correlations that make electrons heavier are left out."], "structure": {"cell": {"a": 5.444, "b": 3.801, "c": 7.766, "beta": 110.01}, "sites": [["Zr", "2e", 0.2118, 0.25, 0.4263], ["Zr", "2e", 0.7188, 0.25, 0.9296], ["Zn", "2e", 0.6253, 0.25, 0.2907], ["Ge", "2e", 0.1337, 0.25, 0.7907]], "relaxed_in": "r²SCAN", "starting_structure": "a calculated one from the Alexandria database"}, "values": {"plasma_frequency_eV": 3.78, "rms_fermi_velocity_1e5_m_per_s": 4.23, "resistivity_times_mean_free_path_1e-16_ohm_m2": 15.2, "lowest_plasma_frequency_eV": 2.38, "highest_plasma_frequency_eV": 5.19, "resistivity_times_mean_free_path_along_best_axis_1e-16_ohm_m2": 7.87, "resistivity_times_mean_free_path_along_worst_axis_1e-16_ohm_m2": 40.0}, "ground_state": {"method": "r²SCAN", "program": "dft", "energy_above_hull_meV_per_atom": 31, "magnetic_order": "none"}, "notes_on_the_results": {"notes": ["The plasma frequency is 5.19 eV along b, 3.20 at 2° from a and 2.38 at 2° from the normal to the ab plane, with a root mean square of 3.78. On their own k-mesh, these sums have 0.58 states per eV and atom at the Fermi level.", "The resistivity times λ is 7.87 × 10⁻¹⁶ Ω m² along b, 21.8 at 5° from a and 40.0 at 5° from the normal to the ab plane, with a harmonic mean of 15.2."]}, "run_times": {"this_property": ["r²SCAN single point with band energies, 3 runs (8 atoms, 288 k-points): from 10 s (bands at 144 k-points) to 14 s (bands at 320 k-points) on 16 vCPUs (AMD EPYC), summing to 36 s.", "BoltzTraP2, band interpolation and Boltzmann transport, 2 runs (8 atoms, 5 bands): 3 s (144 irreducible k-points) and 3 s (380 irreducible k-points) on 4 vCPUs (AMD EPYC).", "Together these used 10 vCPU-minutes."]}}